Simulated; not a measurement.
{"formula": "C4H6O4", "space_group": "P2_1/c", "property": "spin–orbit splittings at the band edges", "method": {"name": "r²SCAN with spin–orbit coupling", "program": "dft", "known_error": "In our tests on 11 semiconductors with no atom heavier than tellurium, r²SCAN's split-off energies were typically 5% under the measured ones (in Carrier and Wei, arXiv:cond-mat/0403409), while its gaps are usually too narrow, and its spin splittings have had only one test against measurement (Sakano et al., arXiv:1205.3005)."}, "notes": ["The bands, and so the gap, were made self-consistent with spin–orbit coupling, with no atom moved.", "The crystal has an inversion, which with time reversal keeps every level twofold, so no band's spins are split.", "Coordinates of k are in the reciprocal axes of the conventional cell.", "The remaining notes are on the crystal's structure and ground state.", "In a crystal of molecules, the gap in r²SCAN+rVV10 was typically 35 to 45% narrower than by G₀W₀ in our tests."], "caution": "The crystal's structure or ground state is in some doubt; see the notes after the results.", "structure": {"cell": {"a": 5.348, "b": 8.669, "c": 4.879, "beta": 95.16}, "sites": [["C", "4e", 0.0847, 0.0674, 0.4751], ["C", "4e", 0.2634, 0.0338, 0.264], ["H", "4e", 0.0248, 0.6691, 0.0959], ["H", "4e", 0.1941, 0.1042, 0.6635], ["H", "4e", 0.4503, 0.618, 0.3973], ["O", "4e", 0.2492, 0.5809, 0.6151], ["O", "4e", 0.4367, 0.1407, 0.2526]], "relaxed_in": "r²SCAN+rVV10", "starting_structure": "a measured one from the Crystallography Open Database"}, "values": {"r²SCAN_gap_without_the_coupling_eV": 5.71, "r²SCAN_gap_with_the_coupling_eV": 5.71, "valence_top_at": "near k = (0.5, 0.04, −0.12)", "conduction_bottom_at": "near k = (0.27, 0.02, −0.33)", "valence_spin_splitting_meV": 0, "valence_spin_splitting_coefficient_α_eV_Å": 0, "conduction_spin_splitting_meV": 0, "conduction_spin_splitting_coefficient_α_eV_Å": 0}, "ground_state": {"method": "r²SCAN+rVV10", "program": "dft", "energy_above_hull_meV_per_atom": 96, "magnetic_order": "none"}, "notes_on_the_results": {"notes": ["Without the coupling, neither edge is a threefold level that lies clear of the other bands, so no split-off energy is given.", "The remaining notes are on the crystal's structure and ground state.", "Its volume ends 7% smaller than in the measured structure from which it began. The calculation leaves out thermal and zero-point expansion.", "Learned potentials relaxed some other structures of this formula and put them higher, and DFT didn't calculate them, so one may still be lower."]}, "run_times": {"this_property": ["r²SCAN single point (28 atoms, 40 k-points): 8 s on 4 vCPUs (AMD EPYC).", "r²SCAN single point (28 atoms, 168 k-points): 6 s on 16 vCPUs (AMD EPYC).", "r²SCAN single point with band energies, 2 runs (28 atoms, 40 k-points): 6 s (bands at 102 k-points) and 7 s (bands at 46 k-points) on 16 vCPUs (AMD EPYC).", "r²SCAN single point with band energies (28 atoms, 40 k-points, bands at 10 k-points): 9 s on 4 vCPUs (AMD EPYC).", "r²SCAN+SOC single point with band energies (28 atoms, 40 k-points, with a search for the band edges over many further k-points): 10 s on 16 vCPUs (AMD EPYC).", "Together these used 8.9 vCPU-minutes."]}}